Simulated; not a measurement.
{"formula": "Tl2Ge2S5", "space_group": "C2/c", "property": "band gap under pressure", "method": {"name": "r²SCAN+rVV10, from cells of slightly less and more volume with the shape and atoms relaxed, at 0 K", "program": "dft", "known_error": "In our tests of r²SCAN on nine mostly stiff crystals without moments, the gap's dE/d ln V was on average 1.0 eV from the measured one and its dE/dP 7 meV per GPa, though a soft crystal's error per GPa can be many times that."}, "notes": ["The slopes leave out spin–orbit coupling, which can change them.", "The remaining notes are on the crystal's structure and ground state.", "The gap in r²SCAN+rVV10 is typically 20 to 30% too narrow, by our tests."], "caution": "Some of these results are doubtful; see the notes after them.", "values": {"gap_slope_with_pressure_meV_per_GPa": -123, "gap_slope_with_log_volume_eV": 2.69, "least_direct_gap_slope_with_log_volume_eV": null, "hydrostatic_bulk_modulus_GPa": 21.9}, "structure": {"cell": {"a": 14.975, "b": 14.955, "c": 8.754, "beta": 107.13}, "sites": [["Tl", "8f", 0.1375, 0.0637, 0.1087], ["Tl", "8f", 0.1705, 0.3697, 0.394], ["Ge", "8f", 0.0678, 0.2027, 0.6125], ["Ge", "8f", 0.1076, 0.3736, 0.9104], ["S", "4e", 0, 0.5368, 0.25], ["S", "4e", 0, 0.8894, 0.25], ["S", "8f", 0.0438, 0.2849, 0.0554], ["S", "8f", 0.1205, 0.1221, 0.4572], ["S", "8f", 0.18, 0.2873, 0.7714], ["S", "8f", 0.2139, 0.4535, 0.0718]], "relaxed_in": "r²SCAN+rVV10", "starting_structure": "a measured one from the Crystallography Open Database"}, "ground_state": {"method": "r²SCAN+rVV10", "program": "dft", "energy_above_hull_meV_per_atom": 0, "band_gap_eV": 2.26, "band_gap_with_spin_orbit_eV": 2.19, "magnetic_order": "none"}, "notes_on_the_results": {"notes": ["With 2% less and more volume (steps of 0.02 in ln V), and the shape and atoms relaxed, the pressure changes by +0.47 and −0.41 GPa, which is a bulk modulus of 21.9 GPa. Each 1% of volume changes a by 0.29%, b by 0.32% and c by 0.34%, and the angles too.", "The r²SCAN+rVV10 gap changes by −57 meV when squeezed and by +51 meV when stretched, so dE/d ln V is 2.69 eV and dE/dP is −123.2 meV per GPa.", "The least direct gap changes by −31 meV when squeezed and by +15 meV when stretched. Those make no single slope. The squeezed side alone gives a dE/d ln V of 1.54 eV and the stretched side 0.74, and neither counts as a result.", "The remaining notes are on the crystal's structure and ground state.", "Learned potentials relaxed some other structures of this formula and put them higher, and DFT didn't calculate them, so one may still be lower."]}, "run_times": {"this_property": ["r²SCAN+rVV10 relaxation in a fixed cell, 7 runs (36 atoms, 45 k-points): from 17 s (1 step) to 2.1 min (6 steps) on 16 vCPUs, summing to 8.9 min.", "r²SCAN+rVV10 single point with band energies, 3 runs (36 atoms, 12 k-points, bands at 38 k-points): 35 to 60 s each on 16 vCPUs (Intel Xeon), summing to 2.3 min.", "Together these used 3.0 vCPU-hours."]}}